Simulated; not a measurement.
{"formula": "HfTiS6", "space_group": "Pm", "property": "electric field gradients and quadrupole couplings", "method": {"name": "r²SCAN+rVV10", "program": "dft", "known_error": "In our tests on 74 crystals, 83 quadrupole couplings of various elements lay typically 10% from the measured ones, and within 25% four times in five, though small ones can be far off."}, "notes": ["The gradients are for atoms at rest. Vzz is the tensor's principal value of largest size. A coupling is the size of eQVzz/h, for the isotope's tabulated quadrupole moment Q (Stone, IAEA, INDC(NDS)-0833, 2021). A site's number counts its element's sites in the structure's order.", "Spin–orbit coupling is left out, which can move the gradients at and beside Hf. In our tests it moved some heavy elements' by next to nothing, and Bi's in Bi₂Se₃ by over half."], "caution": "Some of these results are doubtful; see the notes after them.", "structure": {"cell": {"a": 5.057, "b": 3.504, "c": 8.9, "beta": 97.42}, "sites": [["Hf", "1a", 0, 0, 0], ["Ti", "1b", 0.4307, 0.5, 0.693], ["S", "1a", 0.1906, 0, 0.5274], ["S", "1a", 0.4762, 0, 0.8937], ["S", "1a", 0.5918, 0, 0.525], ["S", "1b", 0.2493, 0.5, 0.1775], ["S", "1b", 0.8384, 0.5, 0.1812], ["S", "1b", 0.952, 0.5, 0.7899]], "relaxed_in": "r²SCAN+rVV10", "starting_structure": "a calculated one from the Open Quantum Materials Database"}, "values": {"sites": {"Hf": {"Vzz_1e21_V_per_m2": 3.75, "asymmetry": 0.05, "isotope": "177Hf", "quadrupole_coupling_size_MHz": 306, "highest_NQR_line_MHz": 65.5}, "Ti": {"Vzz_1e21_V_per_m2": 0.71, "asymmetry": 0.86, "Vzz_axis": "at 45° to its shortest bond (to S)", "isotope": "49Ti", "quadrupole_coupling_size_MHz": 4.26, "highest_NQR_line_MHz": 0.841}, "S1": {"Vzz_1e21_V_per_m2": 19.6, "asymmetry": 0.21, "isotope": "33S", "quadrupole_coupling_size_MHz": 33.0, "highest_NQR_line_MHz": 16.6}, "S2": {"Vzz_1e21_V_per_m2": -0.79, "asymmetry": 0.1, "isotope": "33S", "quadrupole_coupling_size_MHz": 1.33, "highest_NQR_line_MHz": 0.665}, "S3": {"Vzz_1e21_V_per_m2": 19.7, "asymmetry": 0.21, "isotope": "33S", "quadrupole_coupling_size_MHz": 33.1, "highest_NQR_line_MHz": 16.7}, "S4": {"Vzz_1e21_V_per_m2": 23.3, "asymmetry": 0.04, "isotope": "33S", "quadrupole_coupling_size_MHz": 39.1, "highest_NQR_line_MHz": 19.6}, "S5": {"Vzz_1e21_V_per_m2": 23.5, "asymmetry": 0.04, "isotope": "33S", "quadrupole_coupling_size_MHz": 39.4, "highest_NQR_line_MHz": 19.7}, "S6": {"Vzz_1e21_V_per_m2": 3.84, "asymmetry": 0.98, "isotope": "33S", "quadrupole_coupling_size_MHz": 6.44, "highest_NQR_line_MHz": 3.7}}}, "ground_state": {"method": "r²SCAN+rVV10", "program": "dft", "energy_above_hull_meV_per_atom": 11, "magnetic_order": "none"}, "notes_on_the_results": {"notes": ["Where the asymmetry is near 1, Vzz's sign and axis say little.", "The remaining notes are on the crystal's structure and ground state.", "At its size, the gap in r²SCAN+rVV10 is typically 20 to 40% too narrow, by our tests, and can be under half the real one."]}, "run_times": {"this_property": ["r²SCAN+rVV10 single point with electric field gradients (8 atoms, 252 k-points): 26 s on 4 vCPUs (AMD EPYC)."]}}